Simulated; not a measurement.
{"material": "Pm-3m ZrRu(100) on Fm-3m HgPo(100)", "family": "joints between two conductors", "design": {"substrate": "HgPo", "film": "ZrRu", "fit": 1}, "method": "One abrupt interface between two stoichiometric slabs in vacuum, at 0 K, with the film strained to the substrate. Indices are on the axes of each space group's standard setting. Each crystal was relaxed beforehand in r²SCAN+rVV10 in VASP. The learned potential PET-MAD ranked its faces and endings, and with D3 chose the arrangement, and but for magnetic metals and some other magnets set the film's thinning and inner displacements and each slab's far face, which DFT holds as they are. r²SCAN+rVV10 in our DFT code (PAW, 480 eV, dipole correction) relaxed up to 6 Å on each side of the interface, and the same atoms of each slab alone, for up to three pairs of endings. The values are those of the pair with the highest work of separation less the cost of its two cuts, which is the potential's less what the bare slabs gain in DFT.", "check_against_measurements": {"summary": "The works were compared with published values for 30 pairs. The 6 pairs of solid elements, whose values rest on estimated surface energies, were 0.27 J/m² off (root mean square), but the 24 of a metal on a carbide, nitride or boride, mostly measured as liquid drops and then raised by 28% (the median by which the solid metals' calculated surface energies exceed their liquids' measured surface tensions), were 1.3 J/m² too high on average, and their differences hardly beat predicting none (1.15 against 1.26 J/m²). The work functions of 41 faces, nearly all of elements, were 0.31 eV off, and 0.11 eV too low on average. Works between other compounds, and the distance, are unchecked. About a fifth of the library was added after this comparison: most of its magnets, ordered alloys and semimetals, every crystal of over 24 atoms, and those with Pr, Nd or a noble gas.", "properties": {"work of separation": {"bar": "missed, with an error in a change of 1.18 J/m², against a bar of 0.45 and 1.44 for predicting no change", "least_change_taken_as_resolved": "1.45 J/m²"}, "contact potential": {"bar": "missed, with an error in a change of 0.41 eV, against a bar of 0.30 and 0.82 for predicting no change", "least_change_taken_as_resolved": "0.45 eV"}}}, "warnings": ["Nothing tests how far the two crystals would react in time, or whether this interface could be grown. Other faces, endings or oxygen contents can give very different values."], "caution": "Some of these results are doubtful; see the notes after them.", "substrate": {"formula": "HgPo", "space_group": "Fm-3m", "lattice_lengths_A": [6.222, 6.222, 6.222], "face": "(100)", "cells_in_the_ending": 1, "outer_planes_before_relaxing": "HgPo, HgPo at 3.1 Å", "on_the_relaxed_bare_face": "each element's outermost atom lies at a depth of 0.0 Å for Hg and 0.1 Å for Po", "bare_work_function_eV": 4.63}, "film": {"formula": "ZrRu", "space_group": "Pm-3m", "lattice_lengths_A": [3.254, 3.254, 3.254], "face": "(100)", "cells_in_the_ending": 1, "outer_planes_before_relaxing": "Zr, Ru at 1.6 Å", "on_the_relaxed_bare_face": "each element's outermost atom lies at a depth of 0.0 Å for Zr and 1.6 Å for Ru", "note": "The lattice lengths are the unstrained crystal's, and the bare levels the strained film's.", "bare_work_function_eV": 4.5}, "fit": "2 cells of ZrRu(100) on 1 of HgPo(100), with [01-1] along [011], in 19.4 Å² and 24 atoms; the film is strained by −4.4% and −4.4% in the plane and +3.0% along its normal", "values": {"work_of_separation_J_per_m2": 3.48, "shortest_distance_across_A": 3.16, "contact_potential_eV": -0.13}, "standard_errors": {"work_of_separation_J_per_m2": 0.08, "contact_potential_eV": 0.25, "shortest_distance_across_A": 0.15}, "definitions": {"work_of_separation_J_per_m2": "The energy to part the interface into two relaxed slabs, with the film still strained.", "shortest_distance_across_A": "The shortest distance between an atom of the substrate and one of the film.", "contact_potential_eV": "The film's work function less the substrate's, on the bare faces that join.", "standard_errors": "Rough allowances for tied endings, a field in a slab, charge in r²SCAN's bands or a semimetal's gap on the k-mesh. They aren't statistical, and leave out the method's own error."}, "search": ["the learned potential PET-MAD, with D3's dispersion, relaxed 32 placings of 2 pairs of endings, and has a work of separation of 3.28 J/m² for this one", "HgPo ends, before relaxing and in one cell of its face, in HgPo, HgPo at 3.1 Å", "ZrRu ends, before relaxing and in one cell of its face, in Zr, Ru at 1.6 Å"], "other_endings": ["in the same DFT with ZrRu ending in Ru, Zr at 1.6 Å, which ranks 0.19 J/m² behind: contact potential −0.62 eV and work of separation 3.33 J/m², with a bare work function of 4.00 eV for ZrRu and Ru–Po nearest across (its joined cell's furthest atom, of Po, moved 0.36 Å; less sure, for a slab that may have changed form)", "another pair of endings ties with the first, in this ranking or in the potential's alone, so its values could have come first"], "bonding": "shortest distance across 3.16 Å (Zr–Hg, the film's atom first); contacts within 1.17 times their covalent radii and 0.7 Å of both atoms' shortest: Zr–Hg 20.7 per nm² at 3.16 Å, Zr–Po 20.7 per nm² at 3.20 Å", "structure": {"cell_A": [[4.4, 0.0, 0.0], [0.0, 4.4, 0.0], [0.0, 0.0, 38.4]], "symbols": "Hg Po Hg Po Hg Po Hg Po Ru Zr Ru Zr Ru Zr Ru Zr Ru Zr Ru Zr Ru Zr Ru Zr", "substrate_atoms": 8, "positions_from_the_learned_potential_A": [[2.2, 2.19, 7.52], [4.39, 4.4, 7.47], [0.02, 0.0, 10.64], [2.22, 2.2, 10.7], [2.22, 2.19, 13.69], [0.03, 0.0, 14.14], [0.04, 0.01, 17.08], [2.24, 2.21, 17.08], [0.06, 0.01, 30.93], [0.06, 2.21, 29.56], [0.06, 0.01, 27.78], [0.06, 2.22, 26.18], [0.06, 0.01, 24.51], [0.06, 2.22, 22.84], [0.05, 0.01, 21.16], [0.03, 2.21, 19.45], [2.26, 2.21, 30.93], [2.26, 0.01, 29.56], [2.26, 2.21, 27.78], [2.26, 0.02, 26.18], [2.26, 2.21, 24.51], [2.26, 0.02, 22.83], [2.25, 2.21, 21.19], [2.24, 0.01, 19.45]], "relaxed_positions_A": [[2.2, 2.19, 7.52], [4.39, 4.4, 7.47], [0.02, 0.0, 10.64], [2.22, 2.2, 10.7], [2.23, 2.19, 13.67], [0.03, 0.0, 14.25], [0.04, 0.01, 17.19], [2.24, 2.21, 17.13], [0.04, 0.0, 30.96], [0.05, 2.2, 29.58], [0.04, 0.01, 27.81], [0.05, 2.21, 26.21], [0.05, 0.01, 24.52], [0.05, 2.21, 22.83], [0.05, 0.01, 21.19], [0.04, 2.21, 19.46], [2.24, 2.2, 30.96], [2.25, 0.0, 29.58], [2.24, 2.21, 27.81], [2.25, 0.01, 26.21], [2.25, 2.21, 24.52], [2.25, 0.01, 22.83], [2.24, 2.21, 21.2], [2.24, 0.01, 19.46]], "largest_force_eV_per_A": 0.012}, "notes_on_the_results": {"warnings": ["In the joined cell, through much of the slab of HgPo, some distances between neighbours have changed by about 0.5 Å beyond any strain, so it may no longer have the structure that is named."]}, "run_times": ["structure search with the learned potential PET-MAD and D3 (24 atoms): 96 s on 16 vCPUs (AMD EPYC).", "r²SCAN+rVV10 relaxation of a slab in our DFT code, 3 runs (8 to 24 atoms): 58 to 183 s each on 16 vCPUs (Intel Xeon).", "r²SCAN+rVV10 single point of a slab in our DFT code, 3 runs (8 to 24 atoms): 33 to 171 s each on 16 vCPUs (Intel Xeon).", "r²SCAN+rVV10 relaxation of a slab in our DFT code, 2 runs (16 atoms): 33 to 38 s each on 16 vCPUs (Intel Xeon).", "r²SCAN+rVV10 single point of a slab in our DFT code, 2 runs (16 atoms): 19 to 23 s each on 16 vCPUs (Intel Xeon)."]}